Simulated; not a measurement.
{"formula": "K2CdSb(SH)S3", "space_group": "P-1", "property": "band gap under pressure", "method": {"name": "r²SCAN+rVV10, from cells of slightly less and more volume with the shape and atoms relaxed, at 0 K", "program": "dft", "known_error": "In our tests of r²SCAN on nine mostly stiff crystals without moments, the gap's dE/d ln V was on average 1.0 eV from the measured one and its dE/dP 7 meV per GPa, though a soft crystal's error per GPa can be many times that."}, "notes": ["The slopes leave out spin–orbit coupling, which can change them.", "The remaining notes are on the crystal's structure and ground state.", "The gap in r²SCAN+rVV10 is typically 20 to 30% too narrow, by our tests."], "structure": {"cell": {"a": 7.195, "b": 7.477, "c": 8.756, "alpha": 77.16, "beta": 88.62, "gamma": 87.39}, "sites": [["K", "2i", 0.203, 0.1533, 0.0564], ["K", "2i", 0.2613, 0.8798, 0.5741], ["Cd", "2i", 0.2591, 0.6157, 0.2042], ["Sb", "2i", 0.2605, 0.3786, 0.6146], ["H", "2i", 0.3842, 0.6365, 0.8766], ["S", "2i", 0.0012, 0.1841, 0.7065], ["S", "2i", 0.2064, 0.602, 0.9217], ["S", "2i", 0.3133, 0.2923, 0.362], ["S", "2i", 0.4892, 0.1658, 0.7631]], "relaxed_in": "r²SCAN+rVV10", "starting_structure": "a calculated one from the Open Quantum Materials Database"}, "values": {"gap_slope_with_pressure_meV_per_GPa": -69.2, "gap_slope_with_log_volume_eV": 1.57, "least_direct_gap_slope_with_log_volume_eV": 1.51, "hydrostatic_bulk_modulus_GPa": 22.8}, "ground_state": {"method": "r²SCAN+rVV10", "program": "dft", "energy_above_hull_meV_per_atom": 0, "band_gap_eV": 3.06, "band_gap_with_spin_orbit_eV": 3.03, "magnetic_order": "none"}, "notes_on_the_results": {"notes": ["With 2% less and more volume (steps of 0.02 in ln V), and the shape and atoms relaxed, the pressure changes by +0.48 and −0.43 GPa, which is a bulk modulus of 22.8 GPa. Each 1% of volume changes a by 0.29%, b by 0.43% and c by 0.30%, and the angles too.", "The r²SCAN+rVV10 gap changes by −33 meV when squeezed and by +30 meV when stretched, so dE/d ln V is 1.57 eV and dE/dP is −69.2 meV per GPa.", "The least direct gap changes by −32 meV when squeezed and by +29 meV when stretched, so its dE/d ln V is 1.51 eV and its dE/dP is −66.5 meV per GPa."]}, "run_times": {"this_property": ["r²SCAN+rVV10 relaxation in a fixed cell, 9 runs (18 atoms, 90 k-points): from 20 s (1 step) to 51 s (6 steps) on 16 vCPUs (AMD EPYC), summing to 5.7 min.", "r²SCAN+rVV10 single point with band energies, 3 runs (18 atoms, 24 k-points, bands at 54 k-points): 12 to 15 s each on 16 vCPUs (AMD EPYC), summing to 40 s.", "Together these used 1.7 vCPU-hours."]}}